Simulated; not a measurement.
{"material": "amorphous SiO₂/largely crystalline HfO₂ with an oxide layer of 50% Dy and 50% Ta", "family": "dipole layers between amorphous silica and largely crystalline hafnia", "design": {"dopant": "Ta", "codopant": "Dy", "share": 50}, "added_cations_1e14_per_cm2": {"Dy": 3.63, "Ta": 3.63}, "method": "Learned potentials made this structure. NEP89 quenched the two films, and PET-MAD relaxed them, and then, with every mass set to 25 u, melted the middle of the stack at 5000 K, held it at 3200 K for 4.5 ps, cooled it to 1400 K in 9 ps and then to 100 K, and relaxed it. r²SCAN in our DFT code at 500 eV (PAW, Γ point, dipole correction) then relaxed it for up to 12 steps, towards 0.12 eV/Å. Atoms tagged 0 stayed where the potentials put them, and those tagged 2 moved as one body. The undoped stacks' and crystalline oxides' values were calculated beforehand in our DFT code, with the same PAW files. A threshold shift is the vacuum step of a blank, which is the same stack with a layer of HfO₂, less this stack's. The learned potential is poor for open 4f shells, so it melted Y in place of Dy, and only the DFT relaxation tells the two apart. There Dy is trivalent, with its 4f electrons held in the core, so their levels are left out of the gap.", "check_against_measurements": "This method missed its check: for six elements, differences between mean shifts were 0.32 V off, where 0.25 was allowed and predicting no change gives 0.44. That supports a large change's direction, and not its size. The other quantities are unchecked. Measured with Dy alone, in other stacks: about −0.25 V from a 1 nm cap, of which an unknown share reached the interface (Van Elshocht et al., Journal of Vacuum Science and Technology B 27, 209, 2009).", "limits": "There is no silicon channel, gate metal or fixed charge, and the layer was put at the interface by hand. The potentials have no explicit long-range electrostatics. PET-MAD's energies favour large dipoles more than r²SCAN's do, so it probably exaggerates differences between layers. The slab's free faces can set its gap. The melt's height is fixed by an assumed volume for each oxide, which the added thickness mostly repeats.", "note": "This is one small glass. Its step scatters from glass to glass by 0.6 to 1.2 V, depending on the layer, so only the mean of many is a prediction. A state's shares are as our DFT code divides it among the atoms, and another division would give other shares.", "caution": "Some of these results are doubtful; see the notes after them.", "zero_of_the_shifts": "The blank only adds HfO₂ to HfO₂, which should shift nothing, yet its vacuum step lies 0.26 ± 0.05 V from that of the stack with no layer, for an unknown cause. So the zero of these shifts is unsure by about that much, and those from the blank were mostly more negative than the measured ones. This layer's mean shift is negative from the blank and positive from the stack with no layer, so the calculation doesn't show which way it moves a threshold.", "threshold_shift_of_all_cells_V": {"mean": -0.116, "standard_error": 0.074, "cells": 128, "mean_from_the_stack_with_no_layer": 0.149}, "r2SCAN": {"vacuum_step_hafnia_less_silica_eV": -2.233, "slab_gap_eV": 3.777, "highest_filled_state_shares": {"O": 0.93, "Si": 0.0, "Hf": 0.04, "Dy": 0.02, "Ta": 0.0}, "lowest_empty_state_shares": {"O": 0.35, "Si": 0.0, "Hf": 0.15, "Dy": 0.0, "Ta": 0.49}, "threshold_shift_V": 0.328, "largest_force_left_eV_per_angstrom": 0.835, "dopants": {"Dy": {"effective_coordination_number": 5.57, "oxygen_bond_angstrom": 2.258, "share_of_its_oxygens_on_Si": 0.37, "share_of_its_oxygens_on_Hf": 0.42}, "Ta": {"effective_coordination_number": 5.39, "oxygen_bond_angstrom": 1.963, "share_of_its_oxygens_on_Si": 0.48, "share_of_its_oxygens_on_Hf": 0.33}}, "Si_O_Si_bridges": 41, "oxygens_on_one_Si": 14, "O_O_bonds": 0}, "structure_from_the_learned_potentials": {"cell_angstrom": [10.5, 10.5, 30.0], "elements": "O O O O O Si O Si O O O O Si O Si O Si O Si O O O O Si O Si Si Si O Si O O O Si O Si Si O Si Si O O Si O O Si O Si O O O O O O O Si Si O O O O Si O O O O O O Si O O Si O Hf O O O O Hf Hf O O Hf O O Hf O O Hf O Hf O O O O O Hf O Hf O O O O O O O Hf O O O Hf Hf Hf O O Hf O Hf Hf O O O Hf Hf Hf O O O O O O Hf Hf Hf O O Hf O O O O O O Hf O O O Dy Dy Dy Ta O O Ta O O O Ta O O O O O Dy O O Ta O", "tags": "000101110101011001100000000101101110000000101101110011000101111110111101122221211211221121212222121122221221211221121212221111222112111211111212111111111111111111111111", "positions_angstrom": [[1.98, 3.914, 8.238], [7.871, 2.614, 8.355], [5.545, 5.747, 6.859], [5.828, 8.15, 10.857], [4.013, 0.08, 6.279], [10.296, 0.959, 14.562], [5.01, 3.054, 11.188], [1.864, 5.549, 11.422], [9.98, 6.447, 5.478], [0.542, 1.484, 13.219], [4.756, 4.007, 8.627], [4.687, 9.624, 13.145], [0.583, 4.335, 8.967], [7.268, 9.955, 9.755], [5.916, 0.134, 13.513], [0.914, 9.46, 9.217], [7.845, 2.907, 6.74], [0.17, 2.338, 18.932], [2.173, 10.34, 9.81], [8.814, 4.104, 6.219], [8.344, 1.584, 5.905], [6.611, 7.559, 8.536], [1.002, 4.284, 5.824], [5.262, 9.753, 6.895], [1.362, 9.98, 6.703], [8.335, 0.04, 6.427], [10.143, 5.045, 6.318], [1.849, 0.938, 12.462], [5.351, 8.254, 6.272], [9.062, 3.814, 14.48], [3.084, 1.934, 12.729], [2.798, 0.661, 8.531], [2.338, 7.097, 11.424], [8.02, 0.06, 11.07], [8.971, 4.15, 12.905], [9.176, 7.733, 6.116], [5.084, 4.227, 7.058], [10.095, 8.07, 7.413], [2.203, 3.553, 6.649], [0.196, 9.522, 7.768], [6.27, 3.27, 6.49], [4.989, 9.603, 8.482], [4.506, 2.737, 12.75], [9.394, 0.018, 7.682], [8.442, 4.313, 10.449], [4.485, 4.267, 10.22], [2.123, 1.965, 6.344], [5.744, 6.656, 11.524], [8.529, 1.566, 10.689], [3.009, 4.535, 10.854], [6.756, 10.362, 6.766], [8.835, 9.25, 5.498], [1.58, 0.918, 10.863], [7.026, 0.059, 12.337], [10.26, 2.956, 9.14], [2.582, 0.539, 6.932], [6.294, 7.138, 6.989], [3.207, 9.427, 10.681], [7.734, 7.048, 6.308], [10.058, 4.971, 15.14], [9.369, 6.67, 12.052], [8.522, 5.261, 11.806], [9.332, 2.275, 14.873], [4.73, 6.964, 12.748], [2.014, 9.87, 12.976], [10.331, 5.324, 7.92], [5.207, 5.701, 10.362], [0.689, 5.173, 10.349], [8.738, 2.853, 9.718], [5.835, 7.842, 16.652], [3.7, 4.014, 6.241], [6.136, 8.844, 9.422], [6.986, 7.57, 19.101], [1.779, 7.43, 22.995], [5.276, 0.747, 24.522], [0.028, 1.06, 22.696], [5.275, 3.554, 24.46], [3.309, 2.355, 19.009], [8.779, 2.18, 22.99], [5.014, 1.032, 19.0], [5.392, 1.647, 17.213], [1.776, 0.747, 24.518], [3.647, 3.802, 20.369], [3.276, 10.35, 18.876], [5.28, 8.807, 24.469], [5.28, 7.431, 22.999], [7.674, 7.825, 13.937], [8.72, 10.219, 20.284], [3.529, 10.096, 24.094], [3.61, 7.303, 18.778], [0.03, 10.098, 24.092], [7.451, 2.62, 18.692], [3.528, 1.061, 22.702], [8.779, 5.994, 24.52], [5.274, 5.993, 24.522], [7.032, 8.839, 22.517], [3.608, 8.772, 20.377], [0.028, 6.313, 22.7], [7.045, 9.541, 16.703], [5.23, 7.671, 20.927], [1.777, 5.994, 24.516], [3.528, 6.314, 22.7], [1.775, 3.554, 24.455], [7.028, 6.315, 22.707], [5.357, 2.381, 20.75], [3.522, 3.584, 22.505], [0.026, 4.843, 24.085], [5.158, 10.143, 20.624], [0.028, 8.834, 22.514], [8.846, 2.477, 20.836], [10.479, 9.082, 20.431], [3.524, 4.844, 24.086], [5.277, 2.179, 22.993], [6.608, 10.202, 18.624], [5.356, 4.764, 19.693], [7.03, 10.097, 24.098], [10.396, 7.837, 18.834], [1.777, 2.179, 22.986], [6.887, 9.052, 20.419], [1.782, 8.805, 24.464], [8.777, 3.555, 24.459], [0.023, 3.585, 22.502], [1.572, 6.607, 18.679], [8.76, 6.505, 19.101], [8.933, 1.142, 18.856], [0.746, 0.552, 15.786], [7.026, 3.588, 22.507], [7.028, 1.065, 22.709], [8.78, 8.806, 24.472], [4.523, 4.084, 13.608], [8.595, 4.994, 20.451], [7.026, 4.844, 24.091], [7.071, 3.665, 20.374], [5.481, 6.536, 18.103], [8.837, 7.726, 20.882], [8.783, 0.748, 24.519], [0.016, 3.841, 20.3], [1.716, 2.507, 20.894], [8.696, 0.28, 17.132], [7.573, 5.539, 17.723], [9.49, 10.033, 14.262], [3.537, 8.837, 22.512], [1.734, 7.742, 20.67], [8.78, 7.433, 23.0], [10.452, 5.28, 18.809], [1.695, 10.367, 20.88], [8.561, 8.178, 16.814], [0.021, 9.173, 16.527], [4.346, 5.848, 14.686], [8.291, 6.428, 15.617], [1.777, 1.071, 19.456], [10.279, 7.586, 14.585], [7.024, 5.847, 12.096], [3.264, 8.517, 12.429], [2.503, 5.081, 15.54], [0.381, 10.384, 18.732], [6.506, 10.294, 14.982], [9.197, 8.355, 13.134], [2.61, 7.412, 14.112], [7.633, 4.259, 15.148], [5.097, 5.155, 16.721], [5.503, 1.701, 13.504], [2.113, 4.955, 19.942], [6.443, 3.452, 16.788], [9.174, 9.515, 11.572], [1.258, 7.093, 16.746], [1.269, 6.122, 14.737], [1.374, 5.297, 12.967]]}, "structure_after_r2SCAN": {"cell_angstrom": [10.5, 10.5, 30.0], "elements": "O O O O O Si O Si O O O O Si O Si O Si O Si O O O O Si O Si Si Si O Si O O O Si O Si Si O Si Si O O Si O O Si O Si O O O O O O O Si Si O O O O Si O O O O O O Si O O Si O Hf O O O O Hf Hf O O Hf O O Hf O O Hf O Hf O O O O O Hf O Hf O O O O O O O Hf O O O Hf Hf Hf O O Hf O Hf Hf O O O Hf Hf Hf O O O O O O Hf Hf Hf O O Hf O O O O O O Hf O O O Dy Dy Dy Ta O O Ta O O O Ta O O O O O Dy O O Ta O", "tags": "000101110101011001100000000101101110000000101101110011000101111110111101122221211211221121212222121122221221211221121212221111222112111211111212111111111111111111111111", "positions_angstrom": [[1.98, 3.914, 8.238], [7.871, 2.614, 8.355], [5.545, 5.747, 6.859], [5.97, 8.192, 10.854], [4.013, 0.08, 6.279], [10.307, 1.05, 14.378], [5.104, 3.152, 11.183], [1.897, 5.581, 11.36], [9.98, 6.447, 5.478], [0.607, 1.645, 13.105], [4.756, 4.007, 8.627], [4.634, 9.676, 12.977], [0.583, 4.335, 8.967], [7.236, 10.059, 9.645], [5.879, 0.114, 13.36], [0.914, 9.46, 9.217], [7.845, 2.907, 6.74], [-0.186, 2.446, 18.2], [2.162, 10.343, 9.781], [8.814, 4.104, 6.219], [8.344, 1.584, 5.905], [6.611, 7.559, 8.536], [1.002, 4.284, 5.824], [5.262, 9.753, 6.895], [1.362, 9.98, 6.703], [8.335, 0.04, 6.427], [10.143, 5.045, 6.318], [1.865, 0.995, 12.363], [5.351, 8.254, 6.272], [9.008, 3.844, 14.296], [3.139, 1.956, 12.608], [2.798, 0.661, 8.531], [2.302, 7.136, 11.302], [7.996, 0.174, 10.936], [9.033, 4.181, 12.713], [9.176, 7.733, 6.116], [5.084, 4.227, 7.058], [10.095, 8.07, 7.413], [2.203, 3.553, 6.649], [0.196, 9.522, 7.768], [6.27, 3.27, 6.49], [4.989, 9.603, 8.482], [4.519, 2.763, 12.659], [9.394, 0.018, 7.682], [8.375, 4.418, 10.308], [4.558, 4.345, 10.189], [2.123, 1.965, 6.344], [5.806, 6.712, 11.509], [8.453, 1.709, 10.706], [3.098, 4.613, 10.833], [6.756, 10.362, 6.766], [8.835, 9.25, 5.498], [1.583, 0.976, 10.78], [7.009, 0.104, 12.213], [10.26, 2.956, 9.14], [2.582, 0.539, 6.932], [6.294, 7.138, 6.989], [3.189, 9.435, 10.634], [7.734, 7.048, 6.308], [9.846, 5.127, 14.924], [9.287, 6.755, 11.775], [8.513, 5.314, 11.676], [9.35, 2.342, 14.748], [4.708, 6.974, 12.654], [1.982, 9.948, 12.902], [10.331, 5.324, 7.92], [5.347, 5.741, 10.322], [0.704, 5.149, 10.349], [8.726, 2.928, 9.681], [5.648, 7.331, 15.835], [3.7, 4.014, 6.241], [6.165, 8.874, 9.389], [6.666, 7.793, 18.21], [1.464, 7.501, 22.257], [4.961, 0.818, 23.785], [-0.287, 1.132, 21.958], [4.96, 3.625, 23.723], [2.981, 2.433, 18.307], [8.464, 2.251, 22.252], [4.749, 1.15, 18.293], [4.643, 1.47, 16.424], [1.461, 0.819, 23.78], [3.313, 3.826, 19.712], [2.976, 10.406, 18.184], [4.965, 8.878, 23.731], [4.964, 7.502, 22.261], [7.638, 8.027, 13.631], [8.348, 10.321, 19.622], [3.214, 10.167, 23.356], [3.351, 7.331, 18.147], [-0.285, 10.169, 23.354], [6.845, 2.417, 17.97], [3.213, 1.133, 21.965], [8.464, 6.066, 23.782], [4.959, 6.065, 23.784], [6.717, 8.91, 21.78], [3.296, 8.901, 19.658], [-0.287, 6.385, 21.962], [6.87, 9.149, 16.368], [4.967, 7.759, 20.171], [1.462, 6.065, 23.778], [3.213, 6.386, 21.962], [1.46, 3.626, 23.717], [6.713, 6.386, 21.969], [5.05, 2.521, 20.034], [3.207, 3.655, 21.767], [-0.289, 4.914, 23.347], [4.831, 10.264, 19.977], [-0.287, 8.906, 21.776], [8.473, 2.521, 20.032], [10.145, 9.231, 19.757], [3.209, 4.915, 23.348], [4.962, 2.251, 22.256], [6.17, 10.216, 17.911], [4.944, 4.948, 19.297], [6.714, 10.168, 23.36], [10.184, 7.973, 18.237], [1.462, 2.25, 22.249], [6.524, 9.146, 19.712], [1.466, 8.876, 23.726], [8.462, 3.627, 23.721], [-0.292, 3.656, 21.764], [1.347, 6.678, 18.173], [8.516, 6.613, 18.431], [8.581, 1.216, 18.188], [0.694, 0.584, 15.619], [6.711, 3.66, 21.77], [6.713, 1.136, 21.971], [8.465, 8.878, 23.734], [4.534, 3.996, 13.716], [8.435, 5.04, 19.87], [6.711, 4.916, 23.353], [6.813, 3.825, 19.482], [5.227, 6.306, 17.704], [8.468, 7.814, 20.14], [8.468, 0.819, 23.782], [-0.284, 3.953, 19.57], [1.398, 2.524, 20.169], [8.436, -0.097, 16.686], [7.125, 5.312, 17.699], [9.464, 10.184, 13.968], [3.222, 8.909, 21.775], [1.469, 7.798, 20.019], [8.464, 7.505, 22.262], [10.174, 5.412, 18.104], [1.439, 10.412, 20.157], [8.413, 7.688, 16.358], [-0.219, 9.151, 16.075], [4.079, 5.993, 14.581], [7.601, 6.292, 15.014], [1.47, 1.154, 18.72], [10.391, 7.792, 14.084], [7.028, 5.844, 12.203], [3.188, 8.53, 12.384], [2.249, 5.235, 15.576], [0.0, 10.511, 18.153], [6.374, 10.22, 14.821], [9.182, 8.474, 12.809], [2.55, 7.464, 13.95], [7.503, 4.114, 14.832], [4.865, 4.888, 16.365], [5.539, 1.743, 13.469], [1.734, 4.992, 19.38], [5.679, 3.009, 15.54], [9.219, 9.676, 11.299], [1.066, 7.331, 16.273], [1.031, 6.184, 14.594], [1.461, 5.283, 12.901]]}, "notes_on_the_results": {"known_limit": "Where our DFT code holds a lanthanide's 4f shell in the core, it uses pslibrary's PAW files with an added f projector. That projector was set by agreement with VASP, so a repeat in VASP isn't wholly independent. "}, "run_times": ["melt and quench of 2 cells with the learned potential PET-MAD, 64 runs (168 atoms): 2,017 to 6,355 s each on 4 vCPUs (AMD EPYC, Intel Xeon).", "r²SCAN relaxation in our DFT code, 128 runs (168 atoms): 111 to 1,017 s each on 16 vCPUs (AMD EPYC, Intel Xeon).", "HSE06 single point in our DFT code, 4 runs (168 atoms): 610 to 1,222 s each on 16 vCPUs (AMD EPYC, Intel Xeon)."]}